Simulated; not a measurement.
{"formula": "Cs2Te2", "space_group": "Pbam", "property": "large polarons", "method": {"name": "r²SCAN+rVV10, by Fröhlich's model and Feynman's solution of it, from the band masses, the Born charges and the vibrations at Γ, with the response to a field in r²SCAN", "program": "our DFT code", "known_error": "In our tests on six simple semiconductors and halides, the electrons' coupling lay within 20% of the value that follows from measurements in five (listed by Devreese, arXiv:cond-mat/0004497) and was half of it in CuCl (whose measured phonon we took from memory), and holes, edges of d or f bands and compounds of Pb, Bi or Po weren't tested."}, "notes": ["Spin–orbit coupling is left out. Where an edge is made of the levels of Te, other than s levels, it can change that carrier's mass severalfold, and the other values change with the mass.", "Masses are in electron masses, at the polar phonons' energy from each band edge, and α is the Fröhlich coupling. The model leaves out short-range forces, which can trap a carrier whatever its α.", "Here k is in the reciprocal vectors of the cell that is given.", "The remaining notes are on the crystal's structure and ground state.", "The gap in r²SCAN+rVV10 is typically 20 to 30% too narrow, by our tests."], "caution": "Some of these results are doubtful; see the notes after them.", "structure": {"cell": {"a": 6.075, "b": 11.538, "c": 4.993}, "sites": [["Cs", "4g", 0.1645, 0.1379, 0], ["Te", "4h", 0.1374, 0.4024, 0.5]], "relaxed_in": "r²SCAN+rVV10", "starting_structure": "a calculated one from the Materials Project"}, "values": {"electron_frohlich_coupling": 2.97, "electron_polaron_binding_meV": 33, "electron_polaron_mass_m_e": 2.2, "hole_frohlich_coupling": 2.33, "hole_polaron_binding_meV": 26, "hole_polaron_mass_m_e": 1.2, "mean_longitudinal_polar_phonon_meV": 11}, "ground_state": {"method": "r²SCAN+rVV10", "program": "our DFT code", "energy_above_hull_meV_per_atom": 0, "magnetic_order": "none"}, "notes_on_the_results": {"notes": ["ε∞ is 5.03 and ε₀ is 7.98, and 1/ε∞ − 1/ε₀, as a mean over directions, is 0.0742. The longitudinal polar modes that screen most lie between 8 and 12 meV.", "Electrons, at a point near k = (0.2, 0, 0): the conductivity mass is 1.1, and α uses ⟨√m⟩² = 1.3. Summed over the polar modes, α is 2.97, and with a mean phonon of 11 meV the length √(ħ/2mω) is 16.7 Å. The polaron is bound by 33.2 meV, and its mass is 2.2. With the band's anisotropy, the coupling adds to the polaron's mass, to first order, as α = 3.43 would in a round band. By direction and band, the masses run from about 0.60 to 2.5 or more, so one mass stands for them only roughly.", "Holes, at Γ: the conductivity mass is 0.67, and α uses ⟨√m⟩² = 0.80. Summed over the polar modes, α is 2.33, and with a mean phonon of 11 meV the length √(ħ/2mω) is 21.2 Å. The polaron is bound by 25.6 meV, and its mass is 1.2. With the band's anisotropy, the coupling adds to the polaron's mass, to first order, as α = 2.96 would in a round band. By direction and band, the masses run from about 0.31 to 1.6 or more, so one mass stands for them only roughly.", "Each band within 0.12 eV of an edge is calculated out to 0.4 Å⁻¹ from it, and interpolated smoothly between the calculated directions. The conductivity mass is from the carriers' mean squared speed in those bands, by Boltzmann's weights. Their kT is set to two fifths of the phonons' energy, so that a parabolic band's current would be carried at that energy.", "For the coupling and the range of masses, a band is taken as a parabola in each direction, which understates α and the polaron's mass where it flattens further out. Where it doesn't reach the phonons' energy, the parabola is fitted where it comes nearest to that, and is rough. In the coupling, a split-off band counts by its Boltzmann factor at 300 K, or is left out if it's over 0.04 eV away and flat in some direction. A polaron's mass is the conductivity mass times the factor that Feynman's whole solution gives for the ellipsoid that best fits its band.", "With so narrow a calculated gap, ε∞ and a light band's mass can be far off, and the polarons' values with them.", "The remaining notes are on the crystal's structure and ground state.", "Only estimates put some other structures of this formula higher, so one may still be lower. They rest on stored DFT results in our DFT code's r²SCAN and VASP's r²SCAN, shifted by a fit to the scale of our DFT code's r²SCAN+rVV10. Only the shift depends on structures that a learned potential relaxed."]}, "run_times": {"this_property": ["Our DFT code, r²SCAN+rVV10 finite-difference Γ-point phonons with their ground state (8 atoms, 64 k-points): 29 s on 16 vCPUs (AMD EPYC).", "Our DFT code, r²SCAN DFPT permittivity and Born charges with their ground state (8 atoms, 64 k-points, further k-points of its own for the field's response): 33 s on 16 vCPUs (AMD EPYC).", "Our DFT code, r²SCAN+rVV10 single point with band energies, 2 runs (8 atoms, 24 k-points): 9 s (bands at 56 k-points) and 12 s (bands at 98 k-points) on 16 vCPUs (AMD EPYC).", "Together these used 22 vCPU-minutes."]}}